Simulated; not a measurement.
{"formula": "Zr4TiCu", "space_group": "P4/mmm", "property": "magnetic ground state among collinear orders", "method": {"name": "r²SCAN", "program": "dft", "known_error": "On metals with no moment on V to Ni or in an f shell in our tests, it told rightly whether a magnet has a net moment or is an antiferromagnet in 4 of 7, gave moments to 7 of 18 that have no magnetic order, and made weak magnets' moments several times too large. Its competing phases and elements may have used any of our builds. Put on one zero, their energies agreed within 0.13 meV per atom in nine of ten, but about one magnetic run in fifty ended in another state."}, "notes": ["The moments are spins alone, and a site's is that within a sphere whose radius is about 0.4 of its atom's shortest bond.", "A label such as Zr1 counts that element's sites, in the structure's order.", "r²SCAN can give a metal moments that are too large, or that the real one lacks, and can choose the wrong order."], "caution": "Some of these results are doubtful; see the notes after them.", "structure": {"cell": {"a": 3.229, "c": 11.795}, "sites": [["Zr", "2g", 0, 0, 0.355], ["Zr", "2h", 0.5, 0.5, 0.1701], ["Ti", "1a", 0, 0, 0], ["Cu", "1d", 0.5, 0.5, 0.5]], "relaxed_in": "r²SCAN", "starting_structure": "a calculated one from the Alexandria database"}, "values": {"magnetic_order": "antiferromagnetic", "kind_of_order_is_decided_in_this_method": true, "net_moment_μB_per_formula_unit": 0.0, "site_moments_μB": {"Zr1": [0.07, -0.07], "Ti": [1.2, -1.2]}, "list_of_orders": [{"order": "the ground state's order (spins opposed in all of the Ti–Ti pairs at 3.23 Å)", "energy_meV_per_magnetic_atom": -81}, {"order": "spins opposed in half of the Ti–Ti pairs at 3.23 Å (0.8 μB on Ti)", "energy_meV_per_magnetic_atom": -23}, {"order": "no moments", "energy_meV_per_magnetic_atom": 0}]}, "ground_state": {"method": "r²SCAN", "program": "dft", "energy_above_hull_meV_per_atom": 54}, "notes_on_the_results": {"notes": ["By their coarse meshes of k-points, the list's energies can be several meV off.", "Spins are opposed in all of the Ti–Ti pairs at 3.23 Å and in none at 4.57 Å. The spins form alternating (110) layers, 2.3 Å apart.", "This is the lowest state found from 20 collinear starts. The list's distances and energies, per Ti, are from rougher runs with fewer k-points, on one structure close to the final one. With the two compared states relaxed and with the full k-points, this state lies 61 meV per Ti below the state without moments."]}}